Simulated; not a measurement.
{"title": "First ligand exchange, on hydroxylated monoclinic HfO₂(-111), with 2.3 terminal OH, 2.3 bridging OH and 2.3 H₂O per nm²: TiCl₄ binds at O–H and loses Cl as HCl", "sort": "first ligand exchange", "process": "Steps of this sort occur in a precursor's half-cycle of atomic layer deposition. These molecules and this surface are one of many combinations that were calculated for comparison, and need not be a working process.", "equation": "O–H* + TiCl₄ → O–TiCl₃* + HCl", "notation": "A star marks what is bound to the surface.", "surface": "hydroxylated monoclinic HfO₂(-111), with 2.3 terminal OH, 2.3 bridging OH and 2.3 H₂O per nm²", "molecules": ["TiCl₄, titanium tetrachloride", "HCl, hydrogen chloride"], "series": [{"series": "on several surfaces: TiCl₄ binds at X–H and loses Cl as HCl", "what_changes": "the surface", "here": "hydroxylated monoclinic HfO₂(-111), with 2.3 terminal OH, 2.3 bridging OH and 2.3 H₂O per nm²"}, {"series": "on hydroxylated monoclinic HfO₂(-111), with 2.3 terminal OH, 2.3 bridging OH and 2.3 H₂O per nm²: MCl₄ binds at O–H and loses Cl as HCl", "what_changes": "the central atom M", "here": "Ti"}, {"series": "on hydroxylated monoclinic HfO₂(-111), with 2.3 terminal OH, 2.3 bridging OH and 2.3 H₂O per nm²: TiL₄ binds at O–H and loses L as HL", "what_changes": "the ligand L", "here": "Cl"}], "method": {"slab": "The slab was cut from the bulk crystal, with 3 trilayers, of which the lowest is held. Water was partly split on it, at places that were sought with the learned potential PET-MAD and ranked in r²SCAN+rVV10. Its back has the same ending, which is held too. The cell has r²SCAN+rVV10's own lattice constants. For this record DFT relaxed all but the 54 held atoms of the slab's 144 (Hf₃₆H₂₄O₈₄), in a periodic cell of 11.87 by 12.09 Å at 114° (1.31 nm²) that is 27.5 Å high. Any DFT that went into making the slab beforehand, as for its lattice constants, was done in our DFT code, another plane-wave PAW code.", "dft": "Plane-wave PAW DFT in VASP 6.6.1, with a cutoff of 500 eV, the Γ point alone, Gaussian smearing of 0.01 eV and a dipole correction. Each gas is one molecule in a box, at the same cutoff. The PAW datasets are VASP's Cl_h, H_GW, Hf_sv_GW, O_GW_new and Ti_sv_GW, whose projectors are applied in real space on slabs. Structures were converged on r²SCAN+rVV10's own forces, to 0.03 eV/Å unless a doubt says otherwise, by our optimiser, in which a learned potential only chooses the next point. Each energy is then a single point from a fresh start, with its total moment held at a whole number. Where a closed shell on a slab had orbitals that polarise easily, or a narrow gap, a start with opposed moments was tried too, and a triplet if that won, if the gap was narrow or, in r²SCAN+rVV10, if one atom had filled and empty levels close together. A molecule with a small gap was tried at other total moments. Other methods began from r²SCAN+rVV10's moments, and on a slab kept an open shell's total. The lowest state is given, and that search can miss a lower one. The values in HSE06-D3(BJ), rev-vdW-DF2 and RPBE are such single points on r²SCAN+rVV10's structures, and not those methods' own minima or saddles. RPBE has no dispersion term, so can put a state that dispersion binds, as it does a large adsorbed molecule, far too high. Short launches in RPBE start each run, seed its spins, and print the charges of r²SCAN+rVV10's orbitals, which they then hold still. Their energies and forces, of which VASP can warn, aren't used.", "search": "Paths were searched with the potential PET-MAD (PET-MAD-S 1.6, learned from r²SCAN without spin), with D3(BJ) added. From 30 choices of reacting atoms it relaxed 216 poses with the bonds half made, tried to climb from 32 of them to saddles, and drove the bonds from 20 other starts, and found 8 paths, repeats included. The choices were of these sorts: at an OH₂ bonded to one Hf, with that group's own hydrogen; at an OH bonded to one Hf, with that group's own hydrogen; at an OH bonded to two Hf, with that group's own hydrogen; at an OH₂ bonded to one Hf, with the proton of a neighbour, an OH bonded to one Hf; at an OH bonded to two Hf, with the proton of a neighbour, an OH bonded to one Hf; at an OH₂ bonded to one Hf, with the proton of a neighbour, an OH bonded to two Hf; at an OH bonded to one Hf, with the proton of a neighbour, an OH₂ bonded to one Hf; at an OH bonded to one Hf, with the proton of a neighbour, an OH bonded to two Hf; and 5 more. A second learned potential made 168 further searches for saddles and relaxed 200 poses of the adsorbed gas. 3 of the lowest paths were then tried in DFT. The record gives one that runs downhill from the gas if there is one, and otherwise the lowest, preferring those without side reactions. Each saddle has a negative curvature in DFT, and was followed down on both sides. A lower path, or another reaction altogether, may exist. Any barrier between the gas and the path's start wasn't searched for in DFT.", "zero_point_terms": "They are harmonic, from the vibrations of 9 atoms at and around the reacting bonds, with all the others held. Each is for r²SCAN+rVV10's own states, and needn't suit a method whose value is between others. DFT's are from central differences of 0.03 Å, which soften the turning of an X–H, so that a free H₂'s or HF's reads up to about 200i cm⁻¹. "}, "known_errors": ["This sort of step missed our check against measurements. Against 4 measured apparent activation energies, of silanes with silica's OH and of water with Al–CH₃, with zero-point terms added, r²SCAN+rVV10 was off by 0.27 eV on average (31% of their mean size), and too low in 2. On the same structures the error was 0.26 eV (30%) in HSE06-D3(BJ), 0.28 eV (33%) in rev-vdW-DF2, 0.48 eV (56%) in RPBE. Of 5 differences over 0.3 eV between those cases, r²SCAN+rVV10 had the right sign in 3, and was off by 0.45 eV (55%) on average. One reference was measured in supercritical CO₂, and one is our slope through two measured rates. No barrier of a metal precursor, or on a nitride, was checked. As a rough test of energies, one molecule's ligand exchanges in r²SCAN+rVV10 released this share of a whole cycle's measured heat, which includes the film's condensation: 72% for Al₂O₃. These checks, and any counts of repeated searches, are from calculations in our DFT code, another code. On our DFT code's structures for 81 cases, VASP's barriers and energies differed from that code's by a mean 0.016 eV in r²SCAN+rVV10 (1.4% of their mean size), by 0.009 eV or less in HSE06-D3(BJ) and RPBE (under 1%), and by 0.031 eV in rev-vdW-DF2 (3%). In the 38 quickest of 64 cases that were repeated whole, r²SCAN+rVV10's values differed by a median 0.013 eV (1%). But three of those searches ended with another path or site, and had values up to fourfold, or 1.5 eV, apart.", "In 97 random steps of this kind, searched with one potential, a second search with twice the tries found a path more than 0.1 eV lower, or one with no barrier, in 16, where barriers averaged 0.9 eV. Three slower ones hadn't ended, and neither search can find a mechanism that wasn't among its routes.", "In our DFT code, a finer k-mesh moved barriers and reaction energies by under 0.01 eV on average (under 1%), and by 0.17 eV at most.", "Energies are electronic ones, extrapolated to no smearing, with no zero-point, thermal or entropy terms and no spin–orbit coupling. They hold for this slab and coverage, and the slab's size wasn't varied for this case."], "doubts": ["Some of these results are doubtful; see the notes after them."], "reacting_bonds": {"site_and_mechanism": "at an OH₂ bonded to one Hf, with that group's own hydrogen", "bonds_to_form": ["H139–Cl147", "Ti145–O133"], "bonds_to_break": ["O133–H139"], "bonds_free_to_break_or_stay": ["Ti145–Cl147"]}, "outcome": "Two saddles were found on the path.", "values": [{"quantity": "barrier", "definition": "The energy of saddle 1 less that of the path's start. It's the path's largest rise from a minimum to a later saddle.", "eV": {"r²SCAN+rVV10": 0.95, "HSE06-D3(BJ)": 0.88, "rev-vdW-DF2": 0.81, "RPBE": 0.5}, "agreement": "The slab's 3 methods with dispersion span 0.14 eV, or 15% of r²SCAN+rVV10's value.", "zero_point_term_to_add_eV": {"r²SCAN+rVV10": -0.06}}, {"quantity": "saddle's energy from the gas", "definition": "The energy of saddle 1 less that of the reactants apart. It's negative where the saddle lies below the gas's level.", "eV": {"r²SCAN+rVV10": -1.25, "HSE06-D3(BJ)": -1.51, "rev-vdW-DF2": -0.92, "RPBE": 0.66}, "agreement": "The slab's 3 methods with dispersion agree on the sign, and span 0.59 eV, or 47% of r²SCAN+rVV10's value. RPBE, without dispersion, has the opposite sign to r²SCAN+rVV10.", "zero_point_term_to_add_eV": {"r²SCAN+rVV10": -0.02}}, {"quantity": "reverse barrier, out of an earlier well", "definition": "The energy of saddle 1 less that of intermediate 1. It's the largest such rise on the way back from the path's end. Intermediate 1 comes before the step's own change is complete, and from the path's end back to it the largest rise is only 0.02 eV in r²SCAN+rVV10.", "eV": {"r²SCAN+rVV10": 0.99, "HSE06-D3(BJ)": 1.04, "rev-vdW-DF2": 0.88, "RPBE": 0.74}, "agreement": "The slab's 3 methods with dispersion span 0.16 eV, or 16% of r²SCAN+rVV10's value.", "zero_point_term_to_add_eV": {"r²SCAN+rVV10": -0.04}}, {"quantity": "largest rise", "definition": "Each method's own largest rise from one state to a later one, between the reactants and the products, among the states that it calculated. In r²SCAN+rVV10 it's from the path's start to saddle 1.", "eV": {"r²SCAN+rVV10": 0.95, "HSE06-D3(BJ)": 0.98, "rev-vdW-DF2": 0.81, "RPBE": 0.66}, "agreement": "The slab's 3 methods with dispersion span 0.17 eV, or 18% of r²SCAN+rVV10's value.", "zero_point_term_to_add_eV": {"r²SCAN+rVV10": -0.06}}, {"quantity": "adsorption energy", "definition": "The energy of the path's start less that of the reactants apart. It's negative where the gas binds. The value includes a change of the surface's own, in which O133–H136 parted. Only places near the reacting sites were searched.", "eV": {"r²SCAN+rVV10": -2.21, "HSE06-D3(BJ)": -2.39, "rev-vdW-DF2": -1.73, "RPBE": 0.15}, "agreement": "The slab's 3 methods with dispersion agree on the sign, and span 0.66 eV, or 30% of r²SCAN+rVV10's value. RPBE, without dispersion, has the opposite sign to r²SCAN+rVV10.", "zero_point_term_to_add_eV": {"r²SCAN+rVV10": 0.04}}, {"quantity": "reaction energy", "definition": "The energy of the products apart less that of the reactants apart. It's negative where the step releases energy. The surface after was relaxed from this path's end, and may not be in its lowest form.", "eV": {"r²SCAN+rVV10": -1.29, "HSE06-D3(BJ)": -1.56, "rev-vdW-DF2": -1.01, "RPBE": 0.13}, "agreement": "The slab's 3 methods with dispersion agree on the sign, and span 0.55 eV, or 43% of r²SCAN+rVV10's value. RPBE, without dispersion, has the opposite sign to r²SCAN+rVV10.", "zero_point_term_to_add_eV": {"r²SCAN+rVV10": -0.11}}, {"quantity": "reaction energy to the lowest product found", "definition": "The same equation's energy, to the lowest product found, which DFT relaxed from a like state that this or another case had reached on the same face. This case's series take this value. Its route or site, before it relaxed: with a proton also moved between the face's own O atoms, which the equation doesn't show. In it O133 is bonded to Ti145 and Hf114; Ti145 is bonded to O133, O118, Cl146, Cl149, O124 and Cl148.", "eV": {"r²SCAN+rVV10": -1.48, "HSE06-D3(BJ)": -1.8, "rev-vdW-DF2": -1.16, "RPBE": 0.03}, "agreement": "The slab's 3 methods with dispersion agree on the sign, and span 0.64 eV, or 43% of r²SCAN+rVV10's value."}, {"quantity": "reaction energy before anything leaves", "definition": "The energy of the path's end less that of the reactants apart.", "eV": {"r²SCAN+rVV10": -1.8, "HSE06-D3(BJ)": -2.06, "rev-vdW-DF2": -1.43, "RPBE": 0.26}, "agreement": "The slab's 3 methods with dispersion agree on the sign, and span 0.63 eV, or 35% of r²SCAN+rVV10's value. RPBE, without dispersion, has the opposite sign to r²SCAN+rVV10.", "zero_point_term_to_add_eV": {"r²SCAN+rVV10": -0.05}}, {"quantity": "desorption energy of what leaves", "definition": "The energy of the products apart less that of the path's end. It includes the surface's relaxation afterwards, and no barrier to it was searched for.", "eV": {"r²SCAN+rVV10": 0.51, "HSE06-D3(BJ)": 0.5, "rev-vdW-DF2": 0.42, "RPBE": -0.13}, "agreement": "The slab's 3 methods with dispersion agree on the sign, and span 0.09 eV, or 18% of r²SCAN+rVV10's value. RPBE, without dispersion, has the opposite sign to r²SCAN+rVV10.", "zero_point_term_to_add_eV": {"r²SCAN+rVV10": -0.06}}], "rate_constants": {"about": "log₁₀ of rates in s⁻¹ over one saddle at one site, by harmonic transition-state theory. Each takes its method's energies, and r²SCAN+rVV10's quantum vibrations of the atoms that the zero-point terms cover, with those under 50 cm⁻¹ raised to that. The spread is that of the methods with dispersion. It isn't the whole error, since tunnelling, other paths, anharmonic motion and the other atoms' entropy are left out. None is given where a barrier is too low for the theory, or from a molecule that the method binds by under 3kT. They haven't been checked against measurements, and aren't rates of growth or etching.", "tables": [{"of": "From the path's start over saddle 1. The molecule can desorb instead, so this doesn't rank gases by how readily they react.", "rates": [{"celsius": 100, "log10_per_second": {"r²SCAN+rVV10": 0.5, "HSE06-D3(BJ)": 1.5, "rev-vdW-DF2": 2.4, "RPBE": null}, "spread_in_decades": 1.9}, {"celsius": 200, "log10_per_second": {"r²SCAN+rVV10": 3.0, "HSE06-D3(BJ)": 3.8, "rev-vdW-DF2": 4.6, "RPBE": null}, "spread_in_decades": 1.6}, {"celsius": 300, "log10_per_second": {"r²SCAN+rVV10": 4.7, "HSE06-D3(BJ)": 5.3, "rev-vdW-DF2": 5.9, "RPBE": null}, "spread_in_decades": 1.2}, {"celsius": 400, "log10_per_second": {"r²SCAN+rVV10": 5.8, "HSE06-D3(BJ)": 6.4, "rev-vdW-DF2": 6.9, "RPBE": null}, "spread_in_decades": 1.1}]}, {"of": "Backwards from intermediate 1 over saddle 1.", "rates": [{"celsius": 100, "log10_per_second": {"r²SCAN+rVV10": -0.5, "HSE06-D3(BJ)": -1.2, "rev-vdW-DF2": 1.0, "RPBE": null}, "spread_in_decades": 2.2}, {"celsius": 200, "log10_per_second": {"r²SCAN+rVV10": 2.2, "HSE06-D3(BJ)": 1.7, "rev-vdW-DF2": 3.3, "RPBE": null}, "spread_in_decades": 1.6}, {"celsius": 300, "log10_per_second": {"r²SCAN+rVV10": 3.9, "HSE06-D3(BJ)": 3.5, "rev-vdW-DF2": 4.9, "RPBE": null}, "spread_in_decades": 1.4}, {"celsius": 400, "log10_per_second": {"r²SCAN+rVV10": 5.1, "HSE06-D3(BJ)": 4.8, "rev-vdW-DF2": 6.0, "RPBE": null}, "spread_in_decades": 1.2}]}]}, "notes": ["Where two minima follow each other on the path, the saddle between them wasn't located. They can differ in conformation or in bonding.", "HSE06-D3(BJ)'s exact exchange is on VASP's coarser grid (PRECFOCK = Fast). "], "states": {"about": "All of these are r²SCAN+rVV10's, unless a key names another method. An atom's number is its place in the cell, and a bonded neighbour is any atom within about 1.3 times the sum of the covalent radii, which at a saddle can be a mere contact. Energies count from the surface before the step, with any arriving gas far away. An imaginary wavenumber is from DFT's curvature along a direction that the optimiser's model gave, so its size is roughly a lower limit. Stiff vibrations are the harmonic ones above 1300 cm⁻¹, of the atoms around the reacting bonds alone. A slab's gap and edges are those of the whole thin slab at its k-points, surface states and underside included, so they aren't the material's own. Where a molecule has no bound empty level, its LUMO is a state of its box. The dipole is the whole cell's, and is positive where its positive end is on top. Bader's charges are from VASP's smooth valence density, in basins that critic2 found, and in tests lay up to 0.23 e from those of our DFT code (about 6% of Si's, and 10% of H's). ", "in_order": [{"state": "the surface before the step", "is": "a minimum", "lengths_Å": {"O133–H139": 0.97}, "stiff_vibrations_per_cm": [1654, 2877, 3713], "bonded_neighbours_Å": {"O133": "H139 0.97, H136 1.01, Hf114 2.28", "H139": "O133 0.97"}, "bader_charges_e": {"O133": -1.34, "H139": 0.67}, "gap_eV": {"r²SCAN+rVV10": 4.82, "HSE06-D3(BJ)": 5.85}, "band_edges_from_the_vacuum_eV": {"r²SCAN+rVV10": {"highest_filled": -6.56, "lowest_empty": -1.74}, "HSE06-D3(BJ)": {"highest_filled": -7.28, "lowest_empty": -1.43}}, "dipole_e_Å": 0.0}, {"state": "the arriving gas", "is": "a molecule of TiCl₄", "lengths_Å": {"Ti145–Cl147": 2.17}, "bonded_neighbours_Å": {"Ti145": "Cl149 2.17, Cl148 2.17, Cl146 2.17, Cl147 2.17", "Cl147": "Ti145 2.17"}, "bader_charges_e": {"Ti145": 2.01, "Cl147": -0.5}, "homo_lumo_gap_eV": {"r²SCAN+rVV10": 4.08, "HSE06-D3(BJ)": 5.12}}, {"state": "the path's start", "is": "a minimum", "energy_eV": -2.21, "lengths_Å": {"H139–Cl147": 2.94, "Ti145–O133": 2.06, "O133–H139": 0.97, "Ti145–Cl147": 2.33}, "stiff_vibrations_per_cm": [3066, 3753], "bonded_neighbours_Å": {"O133": "H139 0.97, Ti145 2.06, Hf114 2.21", "H139": "O133 0.97", "Ti145": "O123 1.98, O133 2.06, Cl149 2.26, Cl146 2.27, Cl147 2.33, Cl148 2.43", "Cl147": "Ti145 2.33"}, "bader_charges_e": {"O133": -1.3, "H139": 0.65, "Ti145": 2.18, "Cl147": -0.63, "sum over the atoms from the gas": -0.25}, "gap_eV": {"r²SCAN+rVV10": 2.67, "HSE06-D3(BJ)": 3.92}, "dipole_e_Å": -0.6, "other_bonds_since_the_reactants": "Hf117–Cl148, O123–Ti145 and O132–H136 formed, and O133–H136 parted"}, {"state": "saddle 1", "is": "a saddle", "energy_eV": -1.25, "lengths_Å": {"H139–Cl147": 1.79, "Ti145–O133": 1.89, "O133–H139": 1.05, "Ti145–Cl147": 3.16}, "angles_deg": {"O133–H139–Cl147": 151, "Ti145–Cl147–H139": 47, "H139–O133–Ti145": 101, "Cl147–Ti145–O133": 60}, "stiff_vibrations_per_cm": [2332, 3097], "bonded_neighbours_Å": {"O133": "H139 1.05, Ti145 1.89, Hf114 2.20", "H139": "O133 1.05", "Ti145": "O133 1.89, O123 1.98, Cl146 2.24, Cl149 2.25, Cl148 2.40", "Cl147": "none"}, "bader_charges_e": {"O133": -1.26, "H139": 0.63, "Ti145": 2.15, "Cl147": -0.69}, "gap_eV": {"r²SCAN+rVV10": 2.32, "HSE06-D3(BJ)": 3.32}, "dipole_e_Å": -0.85, "other_bonds_since_the_reactants": "Hf117–Cl148, O123–Ti145 and O132–H136 formed, and Hf117–O123 and O133–H136 parted"}, {"state": "intermediate 1", "is": "a minimum", "energy_eV": -2.25, "lengths_Å": {"H139–Cl147": 2.41, "Ti145–O133": 1.86, "O133–H139": 0.98, "Ti145–Cl147": 4.92}, "stiff_vibrations_per_cm": [3261, 3454], "bonded_neighbours_Å": {"O133": "H139 0.98, Ti145 1.86, Hf114 2.20", "H139": "O133 0.98", "Ti145": "O133 1.86, O123 1.88, Cl146 2.18, Cl149 2.33, Cl148 2.37", "Cl147": "Hf116 2.57"}, "bader_charges_e": {"O133": -1.26, "H139": 0.69, "Ti145": 2.16, "Cl147": -0.71}, "gap_eV": {"r²SCAN+rVV10": 2.53, "HSE06-D3(BJ)": 3.69}, "dipole_e_Å": -0.48, "other_bonds_since_the_reactants": "Hf116–Cl147, Hf117–Cl148, O123–Ti145 and O132–H136 formed, and O133–H136 parted"}, {"state": "intermediate 2", "is": "a minimum", "energy_eV": -2.2, "lengths_Å": {"H139–Cl147": 2.39, "Ti145–O133": 1.9, "O133–H139": 0.99, "Ti145–Cl147": 4.84}, "other_bonds_since_the_reactants": "Hf116–Cl147, Hf117–Cl148, O123–Ti145 and O132–H136 formed, and O133–H136 parted"}, {"state": "saddle 2", "is": "a saddle", "energy_eV": -1.78, "lengths_Å": {"H139–Cl147": 1.43, "Ti145–O133": 1.77, "O133–H139": 1.42, "Ti145–Cl147": 4.2}, "angles_deg": {"O133–H139–Cl147": 177, "Ti145–Cl147–H139": 20, "H139–O133–Ti145": 130, "Cl147–Ti145–O133": 32}, "imaginary_wavenumber_per_cm": 266, "stiff_vibrations_per_cm": [3373], "bonded_neighbours_Å": {"O133": "Ti145 1.77, Hf114 2.20", "H139": "Cl147 1.43", "Ti145": "O133 1.77, O123 1.96, Cl146 2.20, Cl149 2.31, Cl148 2.47", "Cl147": "H139 1.43, Hf116 3.06"}, "bader_charges_e": {"O133": -1.13, "H139": 0.49, "Ti145": 2.13, "Cl147": -0.53}, "gap_eV": {"r²SCAN+rVV10": 3.26, "HSE06-D3(BJ)": 4.45}, "dipole_e_Å": -0.61, "other_bonds_since_the_reactants": "Hf116–Cl147, Hf117–Cl148, O123–Ti145 and O132–H136 formed, and O133–H136 parted"}, {"state": "the path's end", "is": "a minimum", "energy_eV": -1.8, "lengths_Å": {"H139–Cl147": 1.32, "Ti145–O133": 1.74, "O133–H139": 1.88, "Ti145–Cl147": 4.44}, "stiff_vibrations_per_cm": [2434, 3263], "bonded_neighbours_Å": {"O133": "Ti145 1.74, Hf114 2.17", "H139": "Cl147 1.32", "Ti145": "O133 1.74, O123 1.99, Cl146 2.22, Cl149 2.31, Cl148 2.48", "Cl147": "H139 1.32, Hf116 3.13"}, "bader_charges_e": {"O133": -1.1, "H139": 0.42, "Ti145": 2.12, "Cl147": -0.4}, "gap_eV": {"r²SCAN+rVV10": 3.35, "HSE06-D3(BJ)": 4.56}, "dipole_e_Å": -0.56, "other_bonds_since_the_reactants": "Hf116–Cl147, Hf117–Cl148, O123–Ti145 and O132–H136 formed, and O133–H136 parted"}, {"state": "the surface after the step", "is": "a minimum", "lengths_Å": {"Ti145–O133": 1.7}, "stiff_vibrations_per_cm": [3059], "bonded_neighbours_Å": {"O133": "Ti145 1.70, Hf114 2.20", "Ti145": "O133 1.70, O123 2.03, Cl149 2.26, Cl146 2.29, Cl148 2.45"}, "bader_charges_e": {"O133": -1.05, "Ti145": 2.12}, "gap_eV": {"r²SCAN+rVV10": 3.22, "HSE06-D3(BJ)": 4.48}, "band_edges_from_the_vacuum_eV": {"r²SCAN+rVV10": {"highest_filled": -7.32, "lowest_empty": -4.1}, "HSE06-D3(BJ)": {"highest_filled": -8.06, "lowest_empty": -3.58}}, "dipole_e_Å": -0.56, "other_bonds_since_the_reactants": "Hf117–Cl148, O123–Ti145 and O132–H136 formed, and O133–H136 parted"}, {"state": "the leaving gas", "is": "a molecule of HCl", "lengths_Å": {"H139–Cl147": 1.28}, "stiff_vibrations_per_cm": [2973], "bonded_neighbours_Å": {"H139": "Cl147 1.28", "Cl147": "H139 1.28"}, "bader_charges_e": {"H139": 0.3, "Cl147": -0.3}, "homo_lumo_gap_eV": {"r²SCAN+rVV10": 7.79, "HSE06-D3(BJ)": 8.31}}]}, "structures": {"about": "Positions in Å of the reacting groups and the atoms that hold them, with the vacuum along +z. The slab is periodic in its plane, so two bonded atoms may be printed a cell apart. The minima and saddles are r²SCAN+rVV10's.", "the path's start": "Hf114 4.49 3.31 14.99; Hf116 5.00 7.22 15.11; Hf117 4.38 -0.22 15.20; O123 3.08 1.75 15.94; O133 4.88 3.06 17.14; H139 5.06 3.86 17.65; Ti145 3.24 2.05 17.89; Cl146 1.35 1.07 18.68; Cl147 2.14 4.11 17.91; Cl148 4.20 -0.19 17.84; Cl149 4.26 2.36 19.89", "saddle 1": "Hf114 4.49 3.33 14.94; Hf116 5.01 7.21 15.13; Hf117 4.40 -0.25 15.18; O123 3.10 1.92 16.00; O133 4.99 3.28 17.08; H139 4.86 4.17 17.61; Ti145 3.65 2.19 17.87; Cl146 1.66 2.56 18.82; Cl147 3.94 5.22 18.74; Cl148 3.83 -0.20 17.78; Cl149 4.90 1.95 19.73", "saddle 2": "Hf114 4.50 3.35 14.92; Hf116 5.01 7.20 15.17; Hf117 4.36 -0.24 15.21; O123 3.21 1.80 15.88; O133 4.76 3.55 17.10; H139 4.69 4.90 17.56; Ti145 3.95 2.10 17.68; Cl146 2.28 2.85 18.91; Cl147 4.54 6.24 18.03; Cl148 3.61 -0.35 17.75; Cl149 5.71 1.58 19.08", "the path's end": "Hf114 4.50 3.35 14.94; Hf116 5.01 7.21 15.14; Hf117 4.36 -0.23 15.21; O123 3.21 1.78 15.87; O133 4.83 3.45 17.08; H139 4.75 5.24 17.69; Ti145 3.95 2.08 17.69; Cl146 2.28 2.91 18.88; Cl147 4.54 6.46 18.14; Cl148 3.58 -0.37 17.73; Cl149 5.68 1.51 19.12"}, "notes_on_the_results": {"doubts": ["Off the path, the search met a minimum at -2.29 eV in r²SCAN+rVV10, in which bonds have already changed (Hf116–Cl148 and O130–Ti145 formed, and Ti145–Cl148 parted). So there may be an easier way, and no value counts from it.", "By the path's start, O133–H136 parted too. The equation doesn't show that, and the energies include it."]}, "run_times": ["search for the step's paths with the learned potential PET-MAD and D3(BJ) (149 atoms): 8,835 s on 16 vCPUs (AMD EPYC).", "first guesses at the step's saddles with the learned potential PET-MAD and D3(BJ) (149 atoms): 589 s on 16 vCPUs (AMD EPYC).", "searches for saddles and their ends with a learned potential, and not DFT, 3 runs (149 atoms): 25 to 501 s each on one shared H100.", "turning groups about their bonds, with no energies: 3 s on 4 vCPUs (Intel Xeon).", "relaxations with a learned potential, and not DFT, 2 runs (147 to 149 atoms): 47 to 71 s each on one shared H100.", "checks of the proposed structures with the learned potential PET-MAD and D3(BJ), 2 runs (149 atoms): 66 to 530 s each on 8 vCPUs (AMD EPYC).", "r²SCAN+rVV10 relaxation in VASP, with the learned potential PET-MAD choosing the steps, 12 runs (144 to 149 atoms): 424 to 3,346 s each on 32 vCPUs (AMD EPYC, Intel Xeon).", "r²SCAN+rVV10 single point in VASP, after a rough start in RPBE, 18 runs (144 to 149 atoms): 408 to 1,443 s each on 32 vCPUs (AMD EPYC, Intel Xeon).", "r²SCAN+rVV10 relaxation of a molecule in VASP, with the learned potential PET-MAD choosing the steps, 2 runs (2 to 5 atoms): 56 to 191 s each on 8 vCPUs (AMD EPYC).", "r²SCAN+rVV10 single point of a molecule in VASP, after a rough start in RPBE, 2 runs (2 to 5 atoms): 97 to 210 s each on 8 vCPUs (AMD EPYC).", "r²SCAN+rVV10 search for saddles and their ends in VASP, with the learned potential PET-MAD choosing the steps (149 atoms): 15,527 s on 32 vCPUs (AMD EPYC).", "search for the lowest product with the learned potential PET-MAD and D3(BJ) (149 atoms): 812 s on 16 vCPUs (AMD EPYC).", "relaxations with the learned potential PET-MAD and D3(BJ) (147 atoms): 129 s on 16 vCPUs (AMD EPYC).", "rev-vdW-DF2 single point in VASP, after a rough start in RPBE, 9 runs (144 to 149 atoms): 570 to 1,397 s each on 16 vCPUs (AMD EPYC, Intel Xeon).", "RPBE single point in VASP, after a rough start in RPBE, 9 runs (144 to 149 atoms): 356 to 1,437 s each on 16 vCPUs (AMD EPYC, Intel Xeon).", "HSE06-D3(BJ) single point in VASP, after a rough start in RPBE, 9 runs (144 to 149 atoms): 1,562 to 31,154 s each on 32 vCPUs (AMD EPYC, Intel Xeon).", "rev-vdW-DF2 single point of a molecule in VASP, after a rough start in RPBE, 2 runs (2 to 5 atoms): 32 to 841 s each on 8 vCPUs (AMD EPYC, Intel Xeon).", "RPBE single point of a molecule in VASP, after a rough start in RPBE, 2 runs (2 to 5 atoms): 18 to 155 s each on 8 vCPUs (AMD EPYC).", "HSE06-D3(BJ) single point of a molecule in VASP, after a rough start in RPBE, 2 runs (2 to 5 atoms): 26 to 67 s each on 8 vCPUs (AMD EPYC).", "r²SCAN+rVV10 force constants by finite differences in VASP, 8 runs (144 to 149 atoms): 2,911 to 10,807 s each on 32 vCPUs (AMD EPYC, Intel Xeon).", "r²SCAN+rVV10 force constants by finite differences in VASP, 2 runs (2 to 5 atoms): 256 to 1,065 s each on 8 vCPUs (AMD EPYC, Intel Xeon)."]}